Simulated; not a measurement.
{"formula": "Ge2P2S6", "space_group": "Pc", "property": "point defect", "of": {"defect": "Cl on S's site", "site": ["S", "2a", 0.4757, 0.4519, 0.276]}, "method": {"name": "HSE06 supercell at one k-point, with the atoms held where r²SCAN+rVV10 left them after a search in PBEsol, and corrected for its size", "program": "VASP 6.6.1, with our DFT code for the band gap and the permittivities, and pydefect 0.10.1 for the correction"}, "notes": ["Only the nearest neighbours are listed, so longer bonds may be left out.", "The remaining notes are on the crystal's structure and ground state.", "The gap in r²SCAN+rVV10 is typically 20 to 30% too narrow, by our tests."], "caution": "Some of these results are doubtful; see the notes after them.", "values": {"host_band_gap_eV": 2.89, "stable_charges": [1, -1], "transition_levels": [{"charges": "+1/-1", "above_valence_band_eV": 1.38, "below_conduction_band_eV": 1.51}]}, "structure": {"cell": {"a": 6.398, "b": 7.442, "c": 11.456, "beta": 123.29}, "sites": [["Ge", "2a", 0, 0.0947, 0], ["Ge", "2a", 0.4294, 0.3554, 0.4645], ["P", "2a", 0.8321, 0.1365, 0.2346], ["P", "2a", 0.8292, 0.3556, 0.3659], ["S", "2a", 0.0524, 0.4567, 0.8591], ["S", "2a", 0.2018, 0.0715, 0.3388], ["S", "2a", 0.4757, 0.4519, 0.276], ["S", "2a", 0.649, 0.0689, 0.7574], ["S", "2a", 0.6759, 0.2262, 0.0384], ["S", "2a", 0.9667, 0.2328, 0.5529]], "relaxed_in": "r²SCAN+rVV10", "starting_structure": "a guess, made by putting other elements into another crystal's structure, and relaxing or resizing it with learned potentials"}, "ground_state": {"method": "r²SCAN+rVV10", "program": "our DFT code", "energy_above_hull_meV_per_atom": 19, "magnetic_order": "none"}, "notes_on_the_results": {"notes": ["Charges from +1 to −1 were calculated, in a supercell of 60 atoms whose images lie 9.8 Å apart. There, at one mean-value k-point, away from Γ, VASP relaxed 13 defect structures with PBEsol, and then, with r²SCAN+rVV10, the best at each charge that the defect held. A relaxation stops, often at its first step in the second functional, once it is predicted to gain under 4 meV more in the first or 8 meV in the second, and that gain is counted. One that runs out of steps may have up to 50 meV left. The size correction (after Kumagai and Oba) uses a static permittivity of 9 to 21 by axis. Of three sites it is on the one that is lowest at a charge of +1, by 0.05 and 0.14 eV in PBEsol. Its other charges were started only there, and on another site its levels may differ. Of the six sites that S has, only three were calculated.", "VASP then ran HSE06 on four of the defect's structures and on the perfect cell, with the atoms held. Those are the states that were stable in r²SCAN or might become so, and the hybrid hasn't tested any other charge. The valence-band top is the perfect cell's highest level, moved by r²SCAN's step from its k-point to the true top, and the gap of 2.9 eV is HSE06's by our DFT code.", "As the Fermi level rises through the gap, the defect's charge goes from +1 to −1. (+1/−1) lies 1.38 eV above the valence-band top and 1.51 eV below the conduction-band bottom. It takes more than one electron at once (negative U), and there the charge 0 lies 0.47 eV higher.", "Counting from the valence-band top, the study from r²SCAN+rVV10's energies, in the same gap, has (+1/−1) at 1.31 eV.", "At a charge of +1, it has 1 P at 2.03 Å, where S had 1 P at 2.03 Å and 1 Ge at 2.44 Å (of which 1 Ge is now 3.56 Å away), and one Ge atom has moved 1.0 Å away from the defect's site. At a charge of −1, it has 1 Ge at 2.30 Å, where S had 1 P at 2.03 Å and 1 Ge at 2.44 Å (of which 1 P is now 3.13 Å away), and lies 1.1 Å off the site.", "HSE06 often makes so wide a gap too narrow, by a few tenths of an eV or, in the widest, by over 2 eV, so levels may lie further from one edge or both than is given, and one just inside the true gap may be missed."], "on_the_method": {"known_error": "Twenty donors' levels were 0.13 eV from measured ones on average, but the eight deeper than 0.1 eV were 0.3 off and the worst 1.2."}}, "run_times": {"this_property": ["Our DFT code, r²SCAN single point (20 atoms, 24 k-points): 17 s on 4 vCPUs (AMD EPYC).", "Our DFT code, r²SCAN single point (20 atoms, 90 k-points): 13 s on 16 vCPUs (AMD EPYC).", "Our DFT code, r²SCAN single point with band energies, 2 runs (20 atoms, 24 k-points): 14 s (bands at 33 k-points) and 28 s (bands at 75 k-points) on 16 vCPUs (AMD EPYC).", "Our DFT code, r²SCAN single point with band energies (20 atoms, 24 k-points, bands at 9 k-points): 22 s on 4 vCPUs (AMD EPYC).", "Our DFT code, HSE06 single point with band energies (20 atoms, 24 k-points, bands at 3 k-points): 5.4 min on 16 vCPUs (AMD EPYC).", "Our DFT code, r²SCAN single point with band energies (20 atoms, 54 k-points, bands at 4 k-points): 7 s on 16 vCPUs (AMD EPYC).", "Our DFT code, r²SCAN DFPT Γ-point phonons, permittivity and Born charges with their ground state (20 atoms, 36 k-points, further k-points of its own for the field's response): 91 s on 16 vCPUs (AMD EPYC).", "pydefect, finite-size charge corrections, 43 runs: 2 to 4 s each on 4 vCPUs (AMD EPYC), summing to 2.0 min.", "Its runs, timed or not, include those on the perfect crystal, and the semilocal search for the defect's structures."]}}